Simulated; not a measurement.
{"reaction": "[Ce(C₂H₅NO₂)(OH)(H₂O)₅]³⁺ + C₂H₄NO₂⁻ ⇌ [Ce(C₂H₅NO₂)₂(OH)₂(H₂O)₄]²⁺", "what": "Binding of C₂H₄NO₂⁻, to give Ce(IV) with 2 × glycinate, at a net charge of +2", "ligand": {"name": "glycinate", "as_a_neutral_molecule": "C₂H₅NO₂", "SMILES_without_its_movable_protons,_and_with_its_donors_numbered": "[NH2:1]CC([O-:2])=[O:3]"}, "about": "An equilibrium in water at 25 °C and infinite dilution, of the sort that decides what wet etches, cleans and polishes dissolve and keep in solution. A complex here has one central atom, and is given in its lowest form found, with whatever number of bound waters that has. Ions and ligands are crossed to fill series, so many of these species would really precipitate, polymerise or react further, or form too slowly to be seen, and none of that is considered.", "series": ["Binding of C₂H₄NO₂⁻, to give M(IV) with 2 × glycinate, at a net charge of +2", "Binding of L, with a charge of −1, to give Ce(IV) with 2 × L, at a net charge of +2", "Binding of C₂H₄NO₂⁻, to give Ce(IV) with n × glycinate, at a net charge of +4 − n"], "method": {"solvent": "There are two models of the water, both inside a continuum. The fuller one gives each solute 12 explicit outer waters, beyond any that are bound to its centre. The other has no outer waters. The continuum has no hydrogen bonds, and hydrates small or highly charged ions too weakly, so without outer waters a reaction that neutralises charge is often too favourable by many powers of ten.", "structures": "The learned potential OrbMol-v2, with a cheap continuum and corrections from DFT, searched the number of bound waters, the donors, the protons' places, the shape and the conformation. The lowest forms were then relaxed in B3LYP-D4 by PySCF, in C-PCM water with SMD's radii, with def2-SVP on H to F, def2-TZVP on heavier atoms (less the main groups' f functions), and diffuse functions on N, chalcogens and halogens. They were ranked by their free energy in ωB97M-V, the main method, less 8 kJ/mol for each bound water, which is our estimate of its gain from outer waters. The lowest was given outer waters, as were any close second and any likely form with one or two more bound waters, which may last only among outer ones. The lowest of those was then taken, by that method and the potential's vibrations, or by DFT's own where those were in doubt. It's used in every method. The model with no outer waters uses the form from which that cluster was begun, which needn't be its own lowest. Except under its clusters, a species is described below as it is with no outer waters.", "outer_waters": "The learned potential searched about 250 arrangements of the outer waters on that form, and B3LYP-D4 relaxed the whole of the likeliest cluster in which the solute keeps its protons and ligands. Its vibrations are from one-sided differences of DFT's forces, less the potential's estimate of their anharmonic error. A solute X has the chemical potential of X(H₂O)₁₂, less that of (H₂O)₁₂ at a twelfth of the liquid's concentration. One minimum so stands for the liquid's many arrangements. Bound waters may come off as it relaxes, which leaves more than 12 outer ones, and those further ones are subtracted at water's own chemical potential. The solute's conformation isn't searched again among the waters, so it may keep an inner hydrogen bond that they would really open. A free ligand, or an ion with only water's ligands, usually has the mean of two or three independent searches. Any CCSD(T) value with outer waters is ωB97M-V's, plus what CCSD(T) changes in the reaction without them, in which each proton is for this counted as H₃O⁺ less H₂O. There is none if a species has another form among the waters.", "free_energies": "All methods share the terms for nuclear motion: a rigid rotor with B3LYP-D4's unscaled harmonic vibrations, from differences of its forces, with Grimme's free-rotor entropy for modes under about 100 cm⁻¹. Small imaginary wavenumbers, which waters' nearly free turns often give, count as real. The terms include the spin's multiplicity and the symmetry number, which for a complex and its clusters is that of its donors on the nearest ideal polyhedron, halved if it's chiral and its ligand isn't. A linear complex has the whole molecule's, if that is larger. Other forms, conformers and orbital degeneracy aren't counted. Solutes are at 1 mol/L, and water is the pure liquid.", "stand_ins": "So it searched again, with a closed-shell element standing in for the centre, for the forms and outer waters of [Ce(C₂H₅NO₂)(OH)(H₂O)₅]³⁺, and for the forms and outer waters of [Ce(C₂H₅NO₂)₂(OH)₂(H₂O)₄]²⁺. DFT relaxed both results with the real element, and the second was taken if it was clearly lower or a new form.", "energies": "Final energies are single points by PySCF, in the def2-TZVPD basis with density fitting, in SMD's continuum of water at 25 °C, with SMD18's radii for Br and I and at least 2 Å for each metal. Elements past Kr have def2's scalar-relativistic core potentials, and there is no other relativity, no spin–orbit coupling and no counterpoise correction. The second continuum is C-PCM, with 1.2 times the van der Waals radii (1.32 Å for H, and at least 2.4 Å for metals) and no surface tensions. The values in a vacuum are on the same structures. There most ions with two or more negative charges don't bind their last electrons, which only the basis holds in. Ce has def2-TZVP, with no diffuse functions.", "water": "With outer waters, a water molecule's chemical potential is the step from (H₂O)₁₂ to (H₂O)₁₃, by the means of about 16 searches of each. Without them, it's that of one molecule in the continuum, at 55.34 mol/L.", "properties": "Charges, spins and Wiberg's bond orders are of ωB97M-V's orbitals in SMD, in intrinsic atomic orbitals that are built on the free atoms' Hartree–Fock orbitals. The frontier levels are that calculation's too, where the lowest empty one is often a diffuse state, and the dipole is about the centre of mass.", "tests": "Of 464 species that were searched again with twice the starts, 13 came out over 14 kJ/mol lower with outer waters, which is 2.5 powers of ten in a constant, and 13 as much higher. The largest fall was 25 kJ/mol. Of 925 searches of outer waters on ions that had several, 1 ended over 25 kJ/mol above their middle one, or the lower of two. Such a stray is left out, but wouldn't be noticed in a complex with a ligand, which nearly always has only one. In 189 reactions with no outer waters, ωB97M-V/def2-QZVPPD was 2.9 kJ/mol from the main method on average (4.2% of their free energies' mean size). In 189 reactions with no outer waters, ωB97M-V by Psi4 was 0.9 kJ/mol from the main method on average (1.3% of their free energies' mean size).", "runs": "The runs below include those on rival forms, whose warnings needn't apply to the forms that are used."}, "results": [{"model": "with 12 outer waters", "equation": "[Ce(C₂H₅NO₂)(OH)(H₂O)₅]³⁺ + C₂H₄NO₂⁻ ⇌ [Ce(C₂H₅NO₂)₂(OH)₂(H₂O)₄]²⁺", "known_error": "Against 553 binding constants that were measured, or follow from measured constants, ωB97M-V's values with 12 outer waters were 2.5 powers of ten off on average (50% of their mean size), with a mean error of +1.8. The other methods' average misses were: PBE0-D3(BJ) 3.3, r²SCAN-D4 2.9, CCSD(T) 2.5 (on 131). Between like-charged cases that differ only in the ion or the ligand, the 2741 changes were off by 67% of their measured mean size, and 92% of the 1754 of a power of ten or more had the right sign. Within one oxidation state, the 2708 changes were off by 67% of their measured mean size, and 92% of the 1736 of a power of ten or more had the right sign. The check of ωB97M-V, whose marks were 2 powers of ten, 50% and 85%, was missed. For the 172 with a ligand that we class, like this one, as binding by two donors, the mean error was +2.3, with a standard deviation of 1.8. For the 51 with this case's charges, the mean error was +0.3, with a standard deviation of 2.1. For the 20 with this ligand, the mean error was +0.5, with a standard deviation of 1.9. Too few have this ion to give an error for those.", "scatter": "Independent searches of one solute's outer waters scatter by about 6 kJ/mol, which here is a standard deviation of about 1.5 in the value.", "log₁₀ K of binding": {"ωB97M-V": 7.4, "PBE0-D3(BJ)": 8.1, "r²SCAN-D4": 8.6}, "agreement": "The 3 methods agree in sign, and span 1.2, or 16% of ωB97M-V's value. They share the structures and the model of the water, whose errors aren't in that spread."}, {"model": "with no outer waters", "equation": "[Ce(C₂H₅NO₂)(OH)(H₂O)₅]³⁺ + C₂H₄NO₂⁻ ⇌ [Ce(C₂H₅NO₂)₂(OH)₂(H₂O)₄]²⁺", "known_error": "Against 553 binding constants that were measured, or follow from measured constants, ωB97M-V's values with no outer waters were 9.3 powers of ten off on average (185% of their mean size), with a mean error of +9.3. The other methods' average misses were: PBE0-D3(BJ) 10.0, r²SCAN-D4 10.1, LC-ωPBE-D3(BJ) 10.4, CCSD(T) 9.1 (on 188). Between like-charged cases that differ only in the ion or the ligand, the 2741 changes were off by 121% of their measured mean size, and 93% of the 1754 of a power of ten or more had the right sign. Within one oxidation state, the 2708 changes were off by 120% of their measured mean size, and 93% of the 1736 of a power of ten or more had the right sign. The check of ωB97M-V, whose marks were 2 powers of ten, 50% and 85%, was missed. For the 172 with a ligand that we class, like this one, as binding by two donors, the mean error was +9.8, with a standard deviation of 4.6. For the 51 with this case's charges, the mean error was +10.5, with a standard deviation of 5.4. For the 20 with this ligand, the mean error was +7.0, with a standard deviation of 3.0. Too few have this ion to give an error for those.", "log₁₀ K of binding": {"ωB97M-V": 13.3, "PBE0-D3(BJ)": 14.7, "r²SCAN-D4": 15.4, "LC-ωPBE-D3(BJ)": 13.0}, "agreement": "The 4 methods agree in sign, and span 2.4, or 18% of ωB97M-V's value. They share the structures and the model of the water, whose errors aren't in that spread.", "in_another_continuum": {"ωB97M-V in C-PCM": 23.2}}], "free_energy's_parts_kJ_per_mol": {"ωB97M-V energy in a vacuum": -1289.0, "ωB97M-V SMD solvation": 1129.8, "B3LYP-D4 nuclear motion, with spin and symmetry": 83.1, "total with no outer waters": -76.1, "ωB97M-V change to the model with outer waters": 34.1, "total with 12 outer waters": -42.0}, "species": [{"species": "[Ce(C₂H₅NO₂)(OH)(H₂O)₅]³⁺", "spin": "singlet", "coordination_number": 8, "shape": "distorted dodecahedral", "bonds_to_the_centre": [{"donor": "carboxyl O of C₂H₅NO₂", "B3LYP-D4_lengths_Å": [2.477, 2.503], "ωB97M-V_bond_orders": [0.44, 0.4]}, {"donor": "OH", "B3LYP-D4_lengths_Å": [2.049], "ωB97M-V_bond_orders": [1.39]}, {"donor": "H₂O", "B3LYP-D4_lengths_Å": [2.469, 2.475, 2.478, 2.5, 2.501], "ωB97M-V_bond_orders": [0.4, 0.39, 0.39, 0.38, 0.37]}], "ωB97M-V_charges_e": {"Ce": 1.49, "C₂H₅NO₂": 0.53, "H₂O, on average": 0.22, "OH": -0.14}, "the_ligands'_movable_protons_are_on": {"amine N": 1}, "most_positive_proton": {"on": "O", "ωB97M-V_charge_e": 0.44, "B3LYP-D4_bond_length_Å": 0.971}, "ωB97M-V_levels_eV": {"highest filled": -11.445, "lowest empty": -2.126}, "ωB97M-V_dipole_D": 15.08, "ωB97M-V_SMD_solvation_energy_kJ_per_mol": -1715.1, "B3LYP-D4_zero_point_energy_kJ_per_mol": 560.4, "symmetry_number": 1, "searched": {"relaxations by the learned potential": 880, "constitutions ranked by DFT": 137, "forms that DFT began to relax": 26}, "other_forms": [{"form": "[Ce(C₂H₅NO₂)(OH)(H₂O)₆]³⁺", "spin": "singlet", "shape": "tricapped trigonal prismatic", "donors": {"carboxyl O of C₂H₅NO₂": 2, "H₂O": 6, "OH": 1}, "the_ligands'_movable_protons_are_on": {"amine N": 1}, "free_energy_above_it_with_no_outer_waters_kJ_per_mol": {"ωB97M-V": 2.0, "PBE0-D3(BJ)": 9.6, "r²SCAN-D4": 0.7, "LC-ωPBE-D3(BJ)": 11.2}}, {"form": "[Ce(C₂H₅NO₂)(OH)(H₂O)₆]³⁺", "spin": "singlet", "shape": "dodecahedral", "donors": {"carboxyl O of C₂H₅NO₂": 1, "H₂O": 6, "OH": 1}, "the_ligands'_movable_protons_are_on": {"amine N": 1}, "free_energy_above_it_with_no_outer_waters_kJ_per_mol": {"ωB97M-V": 9.9, "PBE0-D3(BJ)": 7.7, "r²SCAN-D4": 8.3, "LC-ωPBE-D3(BJ)": 10.3}}], "its_clusters_with_outer_waters": [{"hydrogen_bonds_given_to_the_outer_waters": 14, "hydrogen_bonds_taken_from_them": 4, "ωB97M-V_charge_on_them_e": 0.72, "B3LYP-D4_bonds_to_the_centre_Å": {"carboxyl O of C₂H₅NO₂": [2.54, 2.597], "OH": [2.041], "H₂O": [2.453, 2.455, 2.483, 2.487, 2.503]}, "ωB97M-V_chemical_potential_less_that_with_no_outer_waters_kJ_per_mol": -34.8}]}, {"species": "C₂H₄NO₂⁻", "spin": "singlet", "most_positive_proton": {"on": "N", "ωB97M-V_charge_e": 0.298, "B3LYP-D4_bond_length_Å": 1.021}, "ωB97M-V_most_negative_donor's_charge_e": -0.8, "ωB97M-V_levels_eV": {"highest filled": -9.152, "lowest empty": 1.204}, "ωB97M-V_dipole_D": 8.14, "ωB97M-V_SMD_solvation_energy_kJ_per_mol": -314.9, "B3LYP-D4_zero_point_energy_kJ_per_mol": 174.2, "symmetry_number": 1, "searched": {"relaxations by the learned potential": 132, "constitutions ranked by DFT": 1, "forms that DFT began to relax": 1}, "its_clusters_with_outer_waters": [{"hydrogen_bonds_given_to_the_outer_waters": 0, "hydrogen_bonds_taken_from_them": 6, "ωB97M-V_charge_on_them_e": -0.44, "ωB97M-V_chemical_potential_less_that_with_no_outer_waters_kJ_per_mol": -21.5}, {"hydrogen_bonds_given_to_the_outer_waters": 0, "hydrogen_bonds_taken_from_them": 6, "ωB97M-V_charge_on_them_e": -0.46, "ωB97M-V_chemical_potential_less_that_with_no_outer_waters_kJ_per_mol": -17.7}, {"hydrogen_bonds_given_to_the_outer_waters": 0, "hydrogen_bonds_taken_from_them": 5, "ωB97M-V_charge_on_them_e": -0.42, "ωB97M-V_chemical_potential_less_that_with_no_outer_waters_kJ_per_mol": -10.9}]}, {"species": "[Ce(C₂H₅NO₂)₂(OH)₂(H₂O)₄]²⁺", "spin": "singlet", "coordination_number": 8, "shape": "dodecahedral", "bonds_to_the_centre": [{"donor": "carboxyl O of C₂H₅NO₂", "B3LYP-D4_lengths_Å": [2.412, 2.414], "ωB97M-V_bond_orders": [0.46, 0.47]}, {"donor": "OH", "B3LYP-D4_lengths_Å": [2.113, 2.125], "ωB97M-V_bond_orders": [1.17, 1.14]}, {"donor": "H₂O", "B3LYP-D4_lengths_Å": [2.565, 2.589, 2.651, 2.716], "ωB97M-V_bond_orders": [0.32, 0.31, 0.28, 0.24]}], "ωB97M-V_charges_e": {"Ce": 1.33, "C₂H₅NO₂, on average": 0.34, "H₂O, on average": 0.14, "OH, on average": -0.29}, "the_ligands'_movable_protons_are_on": {"amine N": 2}, "most_positive_proton": {"on": "O", "ωB97M-V_charge_e": 0.429, "B3LYP-D4_bond_length_Å": 0.971}, "ωB97M-V_levels_eV": {"highest filled": -10.803, "lowest empty": -1.355}, "ωB97M-V_dipole_D": 19.78, "ωB97M-V_SMD_solvation_energy_kJ_per_mol": -900.3, "B3LYP-D4_zero_point_energy_kJ_per_mol": 756.3, "symmetry_number": 1.0, "searched": {"relaxations by the learned potential": 528, "constitutions ranked by DFT": 64, "forms that DFT began to relax": 18}, "other_forms": [{"form": "[CeO(C₂H₅NO₂)₂(H₂O)₃]²⁺", "spin": "singlet", "shape": "octahedral", "donors": {"carboxyl O of C₂H₅NO₂": 2, "H₂O": 3, "O": 1}, "the_ligands'_movable_protons_are_on": {"amine N": 2}, "free_energy_above_it_with_no_outer_waters_kJ_per_mol": {"ωB97M-V": 5.1, "PBE0-D3(BJ)": -4.0, "r²SCAN-D4": 29.7, "LC-ωPBE-D3(BJ)": -30.3}}], "B3LYP-D4_harmonic_wavenumbers_cm⁻¹": "44 49 61 66 71 90 93 101 102 113 119 123 132 134 140 145 149 158 162 168 173 178 190 192 200 214 217 225 234 245 286 304 332 334 348 352 371 376 428 431 440 444 455 463 481 500 515 521 596 598 650 661 667 788 797 907 911 922 925 1040 1043 1109 1115 1119 1131 1328 1330 1357 1358 1402 1406 1462 1470 1511 1516 1562 1565 1579 1587 1591 1593 1604 1608 1615 1621 3072 3103 3104 3165 3168 3173 3438 3450 3451 3503 3506 3517 3550 3742 3775 3785 3802 3803 3808 3824", "B3LYP-D4_atoms_Å": "Ce 0.000 0.000 0.000; N 3.198 2.017 -2.245; C 4.011 1.140 -1.368; C 3.215 -0.069 -0.901; O 2.017 -0.174 -1.312; O 3.772 -0.864 -0.112; H 2.305 2.290 -1.768; H 2.949 1.547 -3.124; H 4.317 1.718 -0.486; H 4.912 0.818 -1.907; N 4.134 0.272 2.519; C 3.614 1.662 2.527; C 2.191 1.737 1.991; O 1.656 0.643 1.634; O 1.651 2.862 1.912; H 4.096 -0.149 1.564; H 3.587 -0.339 3.141; H 3.650 2.051 3.553; H 4.266 2.279 1.894; O -0.463 -2.012 -1.522; O 0.852 2.466 -0.756; O -0.987 1.813 1.562; O -1.262 -1.143 1.251; O 1.415 -2.133 0.690; O -1.447 0.740 -1.368; H 3.714 2.872 -2.488; H 5.109 0.246 2.842; H -0.347 -1.832 -2.468; H 0.173 -2.716 -1.311; H 0.121 2.993 -1.114; H 1.095 2.890 0.096; H -0.223 2.388 1.789; H -1.623 2.390 1.109; H -1.257 -2.112 1.300; H 1.366 -2.294 1.645; H 2.345 -1.858 0.512; H -2.313 0.308 -1.450", "forms_compared_with_outer_waters": {"about": "Each is from its own search, and as DFT left it. Their free energies are by ωB97M-V and the learned potential's vibrations, and are unsure by about 10 kJ/mol. ", "forms": [{"form": "[Ce(C₂H₅NO₂)₂(OH)₂(H₂O)₄]²⁺", "spin": "singlet", "shape": "dodecahedral", "donors": {"carboxyl O of C₂H₅NO₂": 2, "H₂O": 4, "OH": 2}, "the_ligands'_movable_protons_are_on": {"amine N": 2}, "free_energy_kJ_per_mol": 0}, {"form": "[CeO(C₂H₅NO₂)₂(H₂O)₃]²⁺", "spin": "singlet", "shape": "octahedral", "donors": {"carboxyl O of C₂H₅NO₂": 2, "H₂O": 3, "O": 1}, "the_ligands'_movable_protons_are_on": {"amine N": 2}, "free_energy_kJ_per_mol": 5}]}, "its_clusters_with_outer_waters": [{"hydrogen_bonds_given_to_the_outer_waters": 8, "hydrogen_bonds_taken_from_them": 5, "ωB97M-V_charge_on_them_e": 0.22, "B3LYP-D4_bonds_to_the_centre_Å": {"carboxyl O of C₂H₅NO₂": [2.366, 2.382], "OH": [2.102, 2.212], "H₂O": [2.491, 2.578, 2.672, 2.696]}, "ωB97M-V_chemical_potential_less_that_with_no_outer_waters_kJ_per_mol": -17.4}], "the_first_cluster's_B3LYP-D4_atoms_Å": "Ce 0.000 0.000 0.000; N 3.508 1.593 -2.007; C 4.239 0.758 -1.030; C 3.332 -0.306 -0.435; O 2.162 -0.402 -0.914; O 3.774 -1.015 0.499; H 2.639 1.991 -1.574; H 3.190 1.048 -2.843; H 4.614 1.398 -0.219; H 5.100 0.282 -1.519; N 3.358 0.062 3.255; C 3.165 1.525 3.108; C 2.063 1.853 2.107; O 1.317 0.887 1.754; O 1.961 3.027 1.703; H 3.601 -0.368 2.345; H 2.501 -0.423 3.603; H 2.899 1.947 4.088; H 4.109 1.975 2.778; O -0.345 -2.064 -1.352; O 1.084 2.334 -0.804; O -1.280 2.004 0.996; O -1.470 -0.923 1.185; O 1.254 -1.967 1.303; O -1.193 0.585 -1.768; H 4.096 2.367 -2.337; H 4.123 -0.137 3.910; H 0.193 -2.092 -2.188; H -0.170 -2.911 -0.883; H 0.612 2.996 -1.365; H 1.312 2.785 0.043; H -0.635 2.622 1.374; H -1.718 2.496 0.253; H -1.558 -1.856 1.515; H 1.143 -1.777 2.270; H 2.202 -1.797 1.105; H -1.808 -0.102 -2.071; O 1.092 -2.176 -3.643; H 1.781 -2.852 -3.564; H 1.576 -1.337 -3.841; O 0.967 -1.329 3.946; H 0.178 -0.732 3.932; H 0.632 -2.173 4.322; O -0.347 -3.678 4.651; H -0.909 -3.632 5.441; H 0.138 -4.514 4.740; O -0.025 1.641 -3.970; H -0.464 1.205 -3.191; H -0.635 1.512 -4.733; O 0.188 -4.200 0.306; H 0.759 -4.962 0.133; H 0.750 -3.514 0.750; O -1.749 -3.479 2.168; H -1.301 -3.551 3.038; H -1.148 -3.940 1.545; O 6.397 -0.641 1.396; H 6.605 -1.420 1.932; H 5.486 -0.802 1.064; O -1.335 0.145 3.730; H -1.459 -0.137 2.791; H -1.219 1.106 3.685; O -0.148 3.986 -2.620; H 0.344 4.738 -2.981; H -0.080 3.256 -3.286; O -2.416 2.957 -1.279; H -1.779 3.569 -1.697; H -2.082 2.069 -1.568; O 2.273 0.261 -4.169; H 1.434 0.802 -4.175; H 2.648 0.345 -5.058; O -1.753 1.269 -6.096; H -1.994 2.094 -6.548; H -1.385 0.708 -6.797"}], "run_times": ["a search by a learned potential (OrbMol-v2, with a cheap continuum), with single points by B3LYP-D4 in C-PCM water in PySCF, 4 runs (3 to 37 atoms): 18 to 1,707 s each on 8 vCPUs (AMD EPYC, Intel Xeon).", "relaxation of the likeliest forms by B3LYP-D4 in C-PCM water, in PySCF, 7 runs (34 to 40 atoms): 1,037 to 4,823 s each on 16 vCPUs (AMD EPYC, Intel Xeon).", "a search by a learned potential (OrbMol-v2, with a cheap continuum), with single points and forces by B3LYP-D4 in C-PCM water in PySCF, 2 runs (34 atoms): 1,846 to 2,302 s each on 8 vCPUs (AMD EPYC, Intel Xeon).", "a search by a learned potential (OrbMol-v2, with a cheap continuum and a closed-shell stand-in for the centre), with single points and forces by B3LYP-D4 in C-PCM water in PySCF (34 atoms): 3,588 s on 8 vCPUs (AMD EPYC).", "relaxation of the likeliest forms by B3LYP-D4 in C-PCM water, in PySCF, 2 runs (3 to 9 atoms): 17 to 30 s each on 4 vCPUs (AMD EPYC).", "vibrations by B3LYP-D4 in C-PCM water, in PySCF, 2 runs (3 to 9 atoms): 5 to 64 s each on 4 vCPUs (AMD EPYC, Intel Xeon).", "def2-TZVPD single points in PySCF, in four functionals in SMD water, and in ωB97M-V also in C-PCM and a vacuum, 2 runs (3 to 9 atoms): 11 to 126 s each on 4 vCPUs (AMD EPYC).", "def2-TZVPD single points in PySCF, in four functionals in SMD water, and in ωB97M-V also in C-PCM and a vacuum, 13 runs (28 to 34 atoms): 904 to 3,024 s each on 8 vCPUs (AMD EPYC, Intel Xeon).", "vibrations by B3LYP-D4 in C-PCM water, in PySCF, 5 runs (31 to 37 atoms): 1,312 to 2,447 s each on 32 vCPUs (AMD EPYC, Intel Xeon).", "vibrations by B3LYP-D4 in C-PCM water, in PySCF (28 atoms): 1,788 s on 16 vCPUs (Intel Xeon).", "a search of outer waters by a learned potential (OrbMol-v2, with a cheap continuum), 7 runs (45 to 73 atoms): 724 to 2,590 s each on 32 vCPUs (AMD EPYC, Intel Xeon).", "relaxation with outer waters by B3LYP-D4 in C-PCM water, in PySCF, 8 runs (64 to 73 atoms): 1,348 to 8,214 s each on 32 vCPUs (AMD EPYC, Intel Xeon).", "a search of outer waters by a learned potential (OrbMol-v2, with a cheap continuum), with a closed-shell stand-in for the centre, 4 runs (64 to 73 atoms): 1,587 to 2,241 s each on 32 vCPUs (AMD EPYC, Intel Xeon).", "def2-TZVPD single points in PySCF, in three functionals in SMD water, 2 runs (64 to 67 atoms): 1,759 to 2,066 s each on 32 vCPUs (AMD EPYC).", "vibrations with outer waters by B3LYP-D4 in C-PCM water, in PySCF, 13 runs (45 to 73 atoms): 1,414 to 8,298 s each on 32 vCPUs (AMD EPYC, Intel Xeon).", "relaxation with outer waters by B3LYP-D4 in C-PCM water, in PySCF, 3 runs (45 atoms): 525 to 1,038 s each on 16 vCPUs (AMD EPYC).", "def2-TZVPD single points in PySCF, in three functionals in SMD water, 3 runs (45 atoms): 602 to 894 s each on 16 vCPUs (AMD EPYC).", "a search by a learned potential (OrbMol-v2, with a cheap continuum), with single points and forces by B3LYP-D4 in C-PCM water in PySCF (40 atoms): 2,321 s on 16 vCPUs (AMD EPYC).", "a search by a learned potential (OrbMol-v2, with a cheap continuum and a closed-shell stand-in for the centre), with single points and forces by B3LYP-D4 in C-PCM water in PySCF (40 atoms): 3,392 s on 16 vCPUs (AMD EPYC).", "def2-TZVPD single points in PySCF, in four functionals in SMD water, and in ωB97M-V also in C-PCM and a vacuum (37 atoms): 1,433 s on 16 vCPUs (Intel Xeon).", "a search for forms with more bound waters by a learned potential (OrbMol-v2, with a cheap continuum), with single points by B3LYP-D4 in C-PCM water in PySCF (40 atoms): 239 s on 16 vCPUs (Intel Xeon).", "def2-TZVPD single points in PySCF, in three functionals in SMD water, 2 runs (67 to 73 atoms): 1,221 to 2,805 s each on 60 vCPUs (AMD EPYC, Intel Xeon)."]}